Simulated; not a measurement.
{"formula": "HfCo2Ir", "space_group": "P4/mmm", "property": "relaxed structure and formation energy", "method": {"name": "r²SCAN", "program": "dft", "known_error": "On magnetic metals in our tests, it missed measured formation enthalpies by 0.08 eV per atom and volumes by 2% on average. Its competing phases and elements may have used any of our builds. Put on one zero, their energies agreed within 0.13 meV per atom in nine of ten, but about one magnetic run in fifty ended in another state."}, "notes": ["A learned potential took the relaxation's first steps, and DFT finished it. No distortion of lower symmetry was looked for, except any that an order of spins or orbitals brings, so the crystal may be unstable against one.", "The values with spin–orbit coupling rest on a further run, with no atom moved and the spins started along c. All the others leave it out.", "The hull is built from a list of measured and predicted phases of these elements, in the same method. Most of those were relaxed by a learned potential and then loosely by DFT, which in a few left the potential's cell as it was.", "In our tests the cohesive energies of 22 transition metals missed by 0.4 eV per atom on average, and a compound carries its elements' errors in proportion.", "The states at the Fermi level are averaged over about 0.1 eV.", "The formation energy is relative to hcp Hf, ferromagnetic fcc Co (lower in r²SCAN than its usual form) and fcc Ir.", "Our list of phases has no other structure of this formula, so none was compared.", "r²SCAN puts the magnetic metals Cr, Fe and Co too low in energy beside many of their compounds, so one that has been made can seem unstable, most of all where that element is among its competing phases. In our tests, the formation energies of CoSb, Co₂P, Zr₂Co, HfCo₂, FeGe, FeSi and Cr₃Si lay about 0.1 to 0.2 eV per atom above measured ones, but those of Pt's alloys with Cr or Fe (CrPt₃, FePt, FePt₃ and Fe₃Pt) lay about as far below.", "r²SCAN can give a metal moments that are too large, or that the real one lacks, and can choose the wrong order."], "structure": {"cell": {"a": 3.743, "c": 4.006}, "sites": [["Hf", "1a", 0, 0, 0], ["Co", "2e", 0, 0.5, 0.5], ["Ir", "1c", 0.5, 0.5, 0]], "relaxed_in": "r²SCAN", "before_relaxation": {"source": "a calculated one from the Alexandria database", "space_group": "P4/mmm", "cell": {"a": 3.83, "c": 3.745}, "sites": [["Hf", "1a", 0, 0, 0], ["Co", "2e", 0, 0.5, 0.5], ["Ir", "1c", 0.5, 0.5, 0]]}}, "values": {"formation_energy_eV_per_atom": -0.389, "energy_above_hull_meV_per_atom": 138, "cohesive_energy_eV_per_atom": 6.12, "band_gap_eV": 0.0, "states_at_fermi_level_per_eV_per_atom": 0.66, "unenhanced_sommerfeld_coefficient_mJ_per_K2_per_mol_of_atoms": 1.55, "density_g_per_cm3": 14.46, "volume_Å3_per_atom": 14.03, "magnetic_order": "antiferromagnetic", "kind_of_order_is_decided_in_this_method": true, "net_moment_μB_per_formula_unit": 0.0, "formation_energy_with_spin_orbit_eV_per_atom": -0.385, "band_gap_with_spin_orbit_eV": 0.0, "states_at_fermi_level_with_spin_orbit_per_eV_per_atom": 0.73, "dimensions_of_bonding": 3, "is_polar": false, "nearest_neighbours_Å": {"Co–Co": 2.65, "Hf–Ir": 2.65}, "neighbours": {"Hf": "4 Ir at 2.65 Å and 8 Co at 2.74 Å [cuboctahedron]", "Co": "4 Co at 2.65 Å, 4 Hf at 2.74 Å and 4 Ir at 2.74 Å [cuboctahedron]", "Ir": "4 Hf at 2.65 Å and 8 Co at 2.74 Å [cuboctahedron]"}, "shortest_distances_of_other_pairs_Å": {"Hf–Hf": 3.74, "Ir–Ir": 3.74}, "lowest_mixture_of_other_formulas": [{"formula": "HfIr", "space_group": "Cmcm", "share_of_atoms": 0.5, "formation_energy_eV_per_atom": -1.053, "structure_is_by_analogy": true}, {"formula": "Co", "share_of_atoms": 0.5}], "energy_above_that_mixture_meV_per_atom": 138}, "run_times": {"relaxation_and_ground_state": ["The learned potential PET-OMat, first guess at the structure, which DFT may not use (4 atoms): 14 s on 4 vCPUs (AMD EPYC).", "r²SCAN single point, 15 runs: from 6 s (4 atoms, 150 k-points, spin-polarised) to 41 s (16 atoms, 192 k-points, spin-polarised, light settings) on 4 vCPUs, summing to 5.0 min.", "r²SCAN single point, 2 runs (16 atoms, spin-polarised, light settings): 15 s (256 k-points) and 22 s (192 k-points) on 16 vCPUs (AMD EPYC).", "r²SCAN relaxation (4 atoms, 686 k-points, spin-polarised, 7 steps): 19 s on 4 vCPUs (AMD EPYC).", "r²SCAN relaxation, 6 runs (spin-polarised): from 12 s (8 atoms, 810 k-points, 4 steps) to 34 s (16 atoms, 192 k-points, 7 steps) on 16 vCPUs, summing to 2.0 min.", "r²SCAN single point with band energies (8 atoms, 768 k-points, bands at 198 k-points, spin-polarised): 19 s on 16 vCPUs (Intel Xeon).", "r²SCAN single point with density of states (8 atoms, 216 k-points, 1,728-point k-mesh for the density of states, spin-polarised): 11 s on 16 vCPUs (AMD EPYC).", "r²SCAN+SOC single point with density of states (8 atoms, 216 k-points, 1,728-point k-mesh for the density of states): 21 s on 16 vCPUs (AMD EPYC).", "Together these used 79 vCPU-minutes."]}}